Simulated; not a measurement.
{"formula": "ZrNb2Sn", "space_group": "Cmcm", "property": "electric field gradients and quadrupole couplings", "method": {"name": "r²SCAN", "program": "dft", "known_error": "In our tests on 74 crystals, 83 quadrupole couplings of various elements lay typically 10% from the measured ones, and within 25% four times in five, though small ones can be far off."}, "notes": ["The gradients are for atoms at rest. Vzz is the tensor's principal value of largest size. A coupling is the size of eQVzz/h, for the isotope's tabulated quadrupole moment Q (Stone, IAEA, INDC(NDS)-0833, 2021). A site's number counts its element's sites in the structure's order.", "Spin–orbit coupling is left out, which can move the gradients at and beside Sn. In our tests it moved some heavy elements' by next to nothing, and Bi's in Bi₂Se₃ by over half."], "caution": "Some of these results are doubtful; see the notes after them.", "structure": {"cell": {"a": 4.212, "b": 20.658, "c": 3.779}, "sites": [["Zr", "4c", 0, 0.1957, 0.25], ["Nb", "4c", 0, 0.5558, 0.25], ["Nb", "4c", 0, 0.9421, 0.25], ["Sn", "4c", 0, 0.3389, 0.25]], "relaxed_in": "r²SCAN", "starting_structure": "a calculated one from the Alexandria database"}, "values": {"sites": {"Zr": {"Vzz_1e21_V_per_m2": 3.54, "asymmetry": 0.91, "isotope": "91Zr", "quadrupole_coupling_size_MHz": 15.1, "highest_NQR_line_MHz": 4.04}, "Nb1": {"Vzz_1e21_V_per_m2": -1.68, "asymmetry": 0.63, "Vzz_axis": "along b", "isotope": "93Nb", "quadrupole_coupling_size_MHz": 13.0, "highest_NQR_line_MHz": 2.09}, "Nb2": {"Vzz_1e21_V_per_m2": 0.26, "asymmetry": 0.49, "Vzz_axis": "along a", "isotope": "93Nb", "quadrupole_coupling_size_MHz": 1.99, "highest_NQR_line_MHz": 0.325}, "Sn": {"Vzz_1e21_V_per_m2": -2.67, "asymmetry": 0.85}}}, "ground_state": {"method": "r²SCAN", "program": "dft", "energy_above_hull_meV_per_atom": 50, "magnetic_order": "none"}, "notes_on_the_results": {"notes": ["At Nb2, a coarser mesh of k-points changes the gradient by 17%.", "By Löwdin's projections, Nb1's d orbitals hold 4.31 electrons, and dxy + dx²−y² − (dxz + dyz)/2 − dz² is +0.14, with z along the axis of Vzz; Nb2's d orbitals hold 4.29 electrons, and dxy + dx²−y² − (dxz + dyz)/2 − dz² is −0.11, with z along the axis of Vzz. These counts move charge from anions to cations, so they compare only between sites with like neighbours, and to about 0.03 electron. A positive imbalance makes Vzz more positive, but uneven p orbitals, which aren't counted, often outweigh it.", "At Zr and Sn, a coarser mesh of k-points may change the gradient by up to a quarter, or by 0.04 × 10²¹ V/m² where it is small.", "Where the asymmetry is near 1, Vzz's sign and axis say little."]}, "run_times": {"this_property": ["r²SCAN single point with electric field gradients, 2 runs (8 atoms): 13 s (1,152 k-points) and 15 s (2,520 k-points) on 16 vCPUs (AMD EPYC).", "r²SCAN single point (8 atoms, 528 k-points): 14 s on 4 vCPUs (AMD EPYC).", "Together these used 8.4 vCPU-minutes."]}}